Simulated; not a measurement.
{"formula": "ScIr4CuGa2", "space_group": "P4/mmm", "property": "Bader charges", "method": {"name": "r²SCAN, with Bader's analysis of the density", "program": "our DFT code", "known_error": "In our tests on over 100 crystals, our DFT code's and VASP's mean charges of an element differed by 0.01 e in the median, and by about 0.3 e at most, in perchlorates, where our DFT code's match a calculation with all the electrons."}, "notes": ["Sites are numbered by element in the order of the structure's list, and are given only where an element's atoms differ by 0.05 e or more.", "A Bader charge is not an oxidation state: in a salt it's usually smaller, and in an alloy it also counts how the atoms share the space.", "Our own script averages the atoms' charges, and gives any maximum of the density on a bond between two like atoms of a non-metal or metalloid to those atoms.", "Electrons between the atoms, as in an electride, count as an atom's unless the density has a maximum there.", "The values leave out spin–orbit coupling."], "values": {"mean_charges_e": {"Sc": 1.61, "Ir": -0.86, "Cu": 0.33, "Ga": 0.76}, "charges_of_unlike_sites_e": {"Ga1": 0.82, "Ga2": 0.69}, "mean_basin_volumes_Å3": {"Sc": 8.7, "Ir": 18.4, "Cu": 9.7, "Ga": 10.4}}, "structure": {"cell": {"a": 4.298, "c": 6.115}, "sites": [["Sc", "1a", 0, 0, 0], ["Ir", "4i", 0, 0.5, 0.2628], ["Cu", "1d", 0.5, 0.5, 0.5], ["Ga", "1b", 0, 0, 0.5], ["Ga", "1c", 0.5, 0.5, 0]], "relaxed_in": "r²SCAN", "starting_structure": "a calculated one from the Open Quantum Materials Database"}, "ground_state": {"method": "r²SCAN", "program": "our DFT code", "energy_above_hull_meV_per_atom": 25, "magnetic_order": "none"}, "run_times": {"this_property": ["Our DFT code, r²SCAN single point with Bader charges (8 atoms, 768 k-points): 24 s on 4 vCPUs (AMD EPYC)."]}}